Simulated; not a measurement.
{"formula": "CsKCdF4", "space_group": "I4mm", "property": "relaxed structure and formation energy", "method": {"name": "r²SCAN", "program": "dft", "known_error": "On oxides and halides in our tests, it missed measured formation enthalpies by 0.07 eV per atom and volumes by 1% on average. Its competing phases and elements may have used any of our builds. Put on one zero, their energies agreed within 0.13 meV per atom in nine of ten, but about one magnetic run in fifty ended in another state."}, "notes": ["A learned potential took the relaxation's first steps, and DFT finished it. No distortion of lower symmetry was looked for, except any that an order of spins or orbitals brings, so the crystal may be unstable against one.", "The hull is built from a list of measured and predicted phases of these elements, in the same method. Most of those were relaxed by a learned potential and then loosely by DFT, which in a few left the potential's cell as it was.", "A label such as F1 counts that element's sites, in the structure's order.", "The formation energy is relative to bcc Cs, bcc K, hcp Cd and F₂ molecules.", "Our list of phases has no other structure of this formula, so none was compared.", "The gap of a halide in r²SCAN is typically 25 to 35% too narrow, by our tests."], "structure": {"cell": {"a": 4.428, "c": 14.052}, "sites": [["Cs", "2a", 0, 0, 0], ["K", "2a", 0, 0, 0.2879], ["Cd", "2a", 0, 0, 0.6475], ["F", "2a", 0, 0, 0.4888], ["F", "2a", 0, 0, 0.8034], ["F", "4b", 0, 0.5, 0.1574]], "relaxed_in": "r²SCAN", "before_relaxation": {"source": "a calculated one from the Alexandria database", "space_group": "I4mm", "cell": {"a": 4.519, "c": 14.222}, "sites": [["Cs", "2a", 0, 0, 0], ["K", "2a", 0, 0, 0.2893], ["Cd", "2a", 0, 0, 0.6481], ["F", "2a", 0, 0, 0.4886], ["F", "2a", 0, 0, 0.8043], ["F", "4b", 0, 0.5, 0.1564]]}}, "values": {"formation_energy_eV_per_atom": -2.754, "energy_above_hull_meV_per_atom": 32, "cohesive_energy_eV_per_atom": 3.63, "band_gap_eV": 4.76, "gap_is_direct": false, "least_direct_gap_eV": 5.63, "density_g_per_cm3": 4.34, "volume_Å3_per_atom": 19.68, "magnetic_order": "none", "dimensions_of_bonding": 3, "is_polar": true, "nearest_neighbours_Å": {"Cd–F": 2.19, "Cs–F": 2.76, "K–F": 2.82}, "neighbours": {"Cs": "9 F (1 at 2.76 and 8 at 3.13 Å)", "K": "9 F (1 at 2.82, 4 at 2.87 and 4 at 3.14 Å)", "Cd": "6 F (1 at 2.19, 4 at 2.22 and 1 at 2.23 Å) [CdF₆ octahedron, angles 86 to 94°]", "F1": "1 Cd at 2.23 Å, 1 K at 2.82 Å and 4 Cs at 3.13 Å", "F2": "1 Cd at 2.19 Å, 1 Cs at 2.76 Å and 4 K at 3.14 Å", "F3": "2 Cd at 2.22 Å (173° apart), 2 K at 2.87 Å and 2 Cs at 3.13 Å"}, "shortest_distances_of_other_pairs_Å": {"K–Cd": 3.7, "Cs–Cd": 3.76}, "lowest_mixture_of_other_formulas": [{"formula": "CsCdF3", "space_group": "Pm-3m", "share_of_atoms": 0.714, "formation_energy_eV_per_atom": -2.729, "structure_is_from": "the Materials Project"}, {"formula": "KF", "space_group": "Fm-3m", "share_of_atoms": 0.286, "formation_energy_eV_per_atom": -2.929, "structure_is_from": "the Materials Project"}], "energy_above_that_mixture_meV_per_atom": 32}, "notes_on_the_results": {"notes": ["Through its 6 F, Cd shares corners with 4 Cd (Cd–F–Cd 173°). That count leaves out Cs and K.", "No moments survive from a start with parallel spins.", "The band gap is indirect, from the zone-boundary point k = (0.5, 0.5, 0.5) to Γ. The least direct gap lies at Γ. Here k is in the reciprocal axes of the conventional cell."]}, "run_times": {"relaxation_and_ground_state": ["The learned potential PET-MAD, first guess at the structure, which DFT may not use (7 atoms): 16 s on 4 vCPUs (AMD EPYC).", "r²SCAN single point, 2 runs (7 atoms): 8 s (75 k-points, spin-polarised) and 8 s (288 k-points) on 4 vCPUs (AMD EPYC).", "r²SCAN relaxation (7 atoms, 75 k-points, 4 steps): 11 s on 4 vCPUs (Intel Xeon).", "r²SCAN single point with band energies, 2 runs (7 atoms, 75 k-points): 8 s (bands at 54 k-points) and 8 s (bands at 6 k-points) on 4 vCPUs.", "Together these used 3.9 vCPU-minutes."]}}